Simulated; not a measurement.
{"formula": "La2TiO5", "space_group": "Pnma", "property": "point defect", "of": {"defect": "interstitial O"}, "method": {"name": "HSE06 supercell at one k-point, with the atoms held where r²SCAN left them after a search in PBEsol, and corrected for its size", "program": "VASP 6.6.1, with our DFT code for the band gap and the permittivities, and pydefect 0.10.1 for the correction", "known_error": "This sort of defect wasn't checked systematically, but donors' levels deeper than 0.1 eV were 0.3 eV from measured ones on average, and anion vacancies' 0.5 eV."}, "notes": ["Charges from 0 to −2 were calculated, in a supercell of 96 atoms whose images lie 11.0 Å apart. There, at one mean-value k-point, away from Γ, VASP relaxed nine defect structures with PBEsol, and then, with r²SCAN, the best at each charge that the defect held. A relaxation stops, often at its first step in the second functional, once it is predicted to gain under 4 meV more in the first or 8 meV in the second, and that gain is counted. One that runs out of steps may have up to 50 meV left. The size correction (after Kumagai and Oba) uses a static permittivity of 15 to 72 by axis.", "Only its likeliest places were calculated, so a lower one may have been missed. Only the nearest neighbours are listed, so longer bonds may be left out.", "In such a compound of Ti, HSE06's gap may be too wide as well as too narrow, and the levels' depths err with it.", "The remaining notes are on the crystal's structure and ground state.", "In a wide-gap oxide of Ti, V, Nb, Ta, Mo or W, the gap in r²SCAN is typically 0 to 15% below the measured edge of absorption, by our tests."], "caution": "Some of these results are doubtful; see the notes after them.", "values": {"host_band_gap_eV": 5.12, "stable_charges": [0, -2], "further_charges_may_be_stable": true, "transition_levels": [{"charges": "0/-2", "above_valence_band_eV": 2.08, "below_conduction_band_eV": 3.04}]}, "structure": {"cell": {"a": 11.038, "b": 3.929, "c": 11.431}, "sites": [["La", "4c", 0.096, 0.25, 0.2157], ["La", "4c", 0.1364, 0.25, 0.5608], ["Ti", "4c", 0.1935, 0.25, 0.8722], ["O", "4c", 0.0385, 0.25, 0.8299], ["O", "4c", 0.2264, 0.25, 0.0337], ["O", "4c", 0.2618, 0.25, 0.3758], ["O", "4c", 0.2811, 0.25, 0.7298], ["O", "4c", 0.4915, 0.25, 0.102]], "relaxed_in": "r²SCAN", "starting_structure": "a measured one from the Crystallography Open Database"}, "ground_state": {"method": "r²SCAN", "program": "our DFT code", "energy_above_hull_meV_per_atom": 0, "magnetic_order": "none"}, "notes_on_the_results": {"notes": ["VASP then ran HSE06 on three of the defect's structures and on the perfect cell, with the atoms held. Those are the states that were stable in r²SCAN or might become so, and the hybrid hasn't tested any other charge. The valence-band top is the perfect cell's highest level, moved by r²SCAN's step from its k-point to the true top, and the gap of 5.1 eV is HSE06's by our DFT code.", "As the Fermi level rises through the gap, the defect's charge goes from 0 to −2. (0/−2) lies 2.08 eV above the valence-band top and 3.04 eV below the conduction-band bottom. It takes more than one electron at once (negative U), and there the charge −1 lies 0.35 eV higher. No positive state was found to be stable in the gap.", "Counting from the valence-band top, the study from r²SCAN's energies, in the same gap, has (0/−2) at 1.94 eV.", "At a charge of −2, it has 1 Ti at 2.04 Å, 1 O at 2.47 Å and 5 La at 2.62 to 2.67 Å. At a charge of 0, it has 1 O at 1.48 Å.", "At a charge of 0, HSE06 leaves a force of 0.8 eV/Å, net of any in the perfect cell, on an atom, so that state might gain up to some tenths of an eV by relaxing.", "No run was made at a positive charge, since the search stops where PBEsol shows no level of the defect's own for more holes, so such a state isn't ruled out."]}, "run_times": {"this_property": ["Our DFT code, r²SCAN single point (32 atoms, 20 k-points): 21 s on 4 vCPUs (AMD EPYC).", "Our DFT code, HSE06 single point with band energies (32 atoms, 12 k-points, bands at 2 k-points): 4.9 min on 16 vCPUs (AMD EPYC).", "Our DFT code, r²SCAN single point with band energies (32 atoms, 48 k-points, bands at 4 k-points): 12 s on 16 vCPUs (AMD EPYC).", "Our DFT code, r²SCAN DFPT Γ-point phonons, permittivity and Born charges with their ground state (32 atoms, 20 k-points, further k-points of its own for the field's response): 1.9 min on 16 vCPUs (AMD EPYC).", "pydefect, finite-size charge corrections, 8 runs: 2 to 4 s each on 4 vCPUs (AMD EPYC), summing to 27 s.", "Its runs, timed or not, include those on the perfect crystal, and the semilocal search for the defect's structures."]}}